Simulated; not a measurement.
{"formula": "Sr8La3Ru3O21", "space_group": "P1", "property": "relaxed structure and formation energy", "method": {"name": "r²SCAN", "program": "dft", "known_error": "On oxides and halides in our tests, it missed measured formation enthalpies by 0.07 eV per atom and volumes by 1% on average. Its competing phases and elements may have used any of our builds. Put on one zero, their energies agreed within 0.13 meV per atom in nine of ten, but about one magnetic run in fifty ended in another state."}, "notes": ["The hull is built from a list of measured and predicted phases of these elements, in the same method. Most of those were relaxed by a learned potential and then loosely by DFT, which in a few left the potential's cell as it was.", "In our tests the cohesive energies of 22 transition metals missed by 0.4 eV per atom on average, and a compound carries its elements' errors in proportion.", "A label such as Sr1 counts that element's sites, in the structure's order.", "Our list of phases has no other structure of this formula, so none was compared.", "The relaxed crystal is itself among the listed phases, one from the Materials Project.", "Its gap is called direct or indirect in the zone of the magnetic cell, which is twice as large as the crystal's primitive cell and folds its bands.", "The calculation leaves out spin–orbit coupling, which is strong on Ru, and can change or remove the moments, and with them the order and any gap.", "r²SCAN can choose the wrong magnetic order, or give one to a crystal that really has none."], "caution": "Some of these results are doubtful; see the notes after them.", "values": {"formation_energy_eV_per_atom": -2.599, "energy_above_hull_meV_per_atom": 33, "cohesive_energy_eV_per_atom": 5.59, "band_gap_eV": 0.12, "gap_is_direct": true, "least_direct_gap_eV": 0.12, "density_g_per_cm3": 5.59, "volume_Å3_per_atom": 14.92, "magnetic_order": "antiferromagnetic", "kind_of_order_is_decided_in_this_method": true, "net_moment_μB_per_formula_unit": 0.0, "dimensions_of_bonding": 3, "is_polar": true, "nearest_neighbours_Å": {"Ru–O": 1.86, "La–O": 2.18, "Sr–O": 2.33}, "neighbours": {"Sr1": "9 O (7 at 2.48 to 2.67 and 2 at 3.34 to 3.39 Å), 1 Ru at 3.19 Å and 2 Sr at 3.35 and 3.38 Å", "Sr2": "10 O (7 at 2.39 to 2.74 and 3 at 3.09 to 3.12 Å)", "Sr3 and Sr5": "8 O at 2.35 to 2.99 Å [more O from 3.20 Å]", "Sr4": "7 O at 2.40 to 2.77 Å", "Sr6": "8 O at 2.42 to 2.75 Å", "Sr7": "10 O at 2.33 to 3.18 Å", "Sr8": "7 O at 2.41 to 3.02 Å [1 more O at 3.53 Å]", "La1": "7 O at 2.33 to 2.99 Å", "La2": "7 O at 2.34 to 2.63 Å [2 more O at 3.13 to 3.21 Å]", "La3": "9 O (1 at 2.18, 6 at 2.54 to 2.72 and 2 at 3.06 to 3.10 Å) [1 more O at 3.25 Å]", "Ru1 and Ru3": "6 O at 1.86 to 2.00 Å [RuO₆ octahedron, angles 83 to 97°]", "Ru2": "6 O at 1.94 to 2.00 Å [RuO₆ octahedron, angles 87 to 93°]", "O1 and O3": "1 Ru at 1.89 to 1.96 Å and 4 Sr at 2.48 to 2.75 Å", "O2, O7 and O17": "1 Ru at 1.92 to 2.00 Å, 3 Sr at 2.42 to 2.74 Å and 1 La at 2.54 to 2.68 Å", "O4": "2 La at 2.33 and 2.34 Å and 2 Sr at 2.46 and 3.02 Å", "O5 and O13": "1 Ru at 1.92 to 1.96 Å, 4 Sr (3 at 2.50 to 2.67 and 1 at 2.99 to 3.10 Å) and 1 La at 2.72 to 2.99 Å", "O6 and O16": "1 Ru at 1.96 to 1.98 Å, 2 La at 2.37 to 2.55 Å and 1 Sr at 2.53 to 2.65 Å", "O8": "1 Ru at 1.95 Å, 4 Sr at 2.40 to 2.94 Å and 1 La at 2.66 Å", "O9": "5 Sr (4 at 2.33 to 2.52 and 1 at 3.39 Å)", "O10, O20 and O21": "1 Ru at 1.86 to 1.94 Å, 1 La at 2.38 to 2.59 Å and 2 Sr at 2.41 to 2.68 Å", "O11": "1 Ru at 1.95 Å, 2 La at 2.37 and 2.63 Å and 2 Sr at 2.59 and 3.18 Å", "O12 and O14": "1 Ru at 1.94 to 2.00 Å, 4 Sr (3 at 2.52 to 2.67 and 1 at 3.09 to 3.12 Å) and 1 La at 2.56 to 2.58 Å", "O15": "1 La at 2.18 Å and 4 Sr (3 at 2.39 to 2.77 and 1 at 3.34 Å)", "O18": "1 Ru at 1.90 Å, 3 Sr (1 at 2.48, 1 at 2.59 and 1 at 2.93 Å) and 1 La at 2.81 Å", "O19": "1 Ru at 1.99 Å, 4 Sr at 2.58 to 2.68 Å and 1 La at 3.06 Å"}, "shortest_distances_of_other_pairs_Å": {"Sr–Ru": 3.18, "La–Ru": 3.22, "Sr–Sr": 3.29, "Sr–La": 3.61, "La–La": 3.63}, "lowest_mixture_of_other_formulas": [{"formula": "Sr4Ru2O9", "space_group": "P321", "share_of_atoms": 0.643, "formation_energy_eV_per_atom": -2.319, "structure_is_from": "the Materials Project"}, {"formula": "La2O2(O2)", "space_group": "C2/m", "share_of_atoms": 0.171, "formation_energy_eV_per_atom": -3.141, "structure_is_by_analogy": true}, {"formula": "SrO", "space_group": "Fm-3m", "share_of_atoms": 0.114, "formation_energy_eV_per_atom": -2.976, "structure_is_from": "the Materials Project"}, {"formula": "La2O3", "space_group": "P-3m1", "share_of_atoms": 0.071, "formation_energy_eV_per_atom": -3.683, "structure_is_from": "the Materials Project"}], "energy_above_that_mixture_meV_per_atom": 33}, "structure": {"cell": {"a": 5.739, "b": 6.909, "c": 14.63, "alpha": 98.82, "beta": 89.89, "gamma": 114.1}, "sites": [["Sr", "1a", 0, 0, 0], ["Sr", "1a", 0.0322, 0.1119, 0.7248], ["Sr", "1a", 0.0613, 0.148, 0.4852], ["Sr", "1a", 0.3425, 0.6656, 0.6638], ["Sr", "1a", 0.3854, 0.7955, 0.1373], ["Sr", "1a", 0.4681, 0.9284, 0.8782], ["Sr", "1a", 0.6909, 0.4309, 0.0599], ["Sr", "1a", 0.7926, 0.5665, 0.5145], ["La", "1a", 0.1398, 0.2924, 0.2547], ["La", "1a", 0.4106, 0.8265, 0.3926], ["La", "1a", 0.714, 0.4677, 0.805], ["Ru", "1a", 0.2059, 0.459, 0.9367], ["Ru", "1a", 0.5419, 0.1233, 0.6008], ["Ru", "1a", 0.8901, 0.7854, 0.2643], ["O", "1a", 0.0918, 0.6752, 0.9789], ["O", "1a", 0.182, 0.5293, 0.8106], ["O", "1a", 0.1875, 0.905, 0.5832], ["O", "1a", 0.1931, 0.4655, 0.4083], ["O", "1a", 0.2109, 0.3931, 0.0624], ["O", "1a", 0.2517, 0.9888, 0.2748], ["O", "1a", 0.3033, 0.2326, 0.8826], ["O", "1a", 0.4406, 0.3568, 0.6436], ["O", "1a", 0.452, 0.0606, 0.0446], ["O", "1a", 0.5204, 0.1796, 0.476], ["O", "1a", 0.5235, 0.6034, 0.2515], ["O", "1a", 0.5497, 0.0737, 0.7277], ["O", "1a", 0.5615, 0.6516, 0.9576], ["O", "1a", 0.6491, 0.8878, 0.551], ["O", "1a", 0.7753, 0.7876, 0.7803], ["O", "1a", 0.8064, 0.0268, 0.3207], ["O", "1a", 0.8563, 0.2537, 0.915], ["O", "1a", 0.8683, 0.8804, 0.1506], ["O", "1a", 0.9023, 0.3413, 0.6192], ["O", "1a", 0.9336, 0.7617, 0.3877], ["O", "1a", 0.9667, 0.5529, 0.2154]], "relaxed_in": "r²SCAN", "before_relaxation": {"source": "a calculated one from the Alexandria database", "space_group": "P1", "cell": {"a": 5.801, "b": 6.949, "c": 14.877, "alpha": 98.34, "beta": 90.55, "gamma": 114.3}, "sites": [["Sr", "1a", 0, 0, 0], ["Sr", "1a", 0.0187, 0.105, 0.7192], ["Sr", "1a", 0.0492, 0.1401, 0.4796], ["Sr", "1a", 0.3297, 0.659, 0.6592], ["Sr", "1a", 0.3777, 0.7977, 0.1319], ["Sr", "1a", 0.4569, 0.9252, 0.8752], ["Sr", "1a", 0.6921, 0.4351, 0.0558], ["Sr", "1a", 0.7652, 0.5616, 0.5086], ["La", "1a", 0.132, 0.2923, 0.2546], ["La", "1a", 0.3978, 0.8222, 0.385], ["La", "1a", 0.7054, 0.4666, 0.8023], ["Ru", "1a", 0.1975, 0.4524, 0.9283], ["Ru", "1a", 0.5289, 0.117, 0.5954], ["Ru", "1a", 0.8809, 0.7824, 0.2605], ["O", "1a", 0.0798, 0.6694, 0.9678], ["O", "1a", 0.1609, 0.5216, 0.802], ["O", "1a", 0.172, 0.8994, 0.5821], ["O", "1a", 0.2171, 0.4599, 0.4035], ["O", "1a", 0.2186, 0.3977, 0.0529], ["O", "1a", 0.244, 0.9874, 0.2691], ["O", "1a", 0.2941, 0.2246, 0.8732], ["O", "1a", 0.4266, 0.3492, 0.6365], ["O", "1a", 0.4491, 0.0649, 0.0401], ["O", "1a", 0.5007, 0.1697, 0.4707], ["O", "1a", 0.5141, 0.6045, 0.2487], ["O", "1a", 0.5487, 0.0747, 0.7223], ["O", "1a", 0.5584, 0.6476, 0.9444], ["O", "1a", 0.6311, 0.8806, 0.5449], ["O", "1a", 0.7488, 0.7704, 0.7647], ["O", "1a", 0.8005, 0.0263, 0.3184], ["O", "1a", 0.8481, 0.2428, 0.9098], ["O", "1a", 0.8541, 0.8698, 0.1429], ["O", "1a", 0.8896, 0.333, 0.609], ["O", "1a", 0.9372, 0.7509, 0.3844], ["O", "1a", 0.9626, 0.5458, 0.2098]]}}, "notes_on_the_results": {"notes": ["DFT reaches this structure both by itself and after a learned potential has taken the relaxation's first steps. No distortion of lower symmetry was looked for, except any that an order of spins or orbitals brings, so the crystal may be unstable against one.", "Through its 7 to 10 O, each Sr shares faces with 1 to 7 Sr, 0 to 2 La and 1 to 3 Ru, edges with 0 to 5 Sr, 0 to 3 La and 0 to 2 Ru, and corners with 2 to 7 Sr, 0 to 4 La and 0 to 3 Ru. Through its 7 O, La1 shares faces with 1 Sr and 1 Ru, edges with 4 Sr and 1 La, and corners with 4 Sr, 2 La and 3 Ru. Through its 7 O, La2 shares edges with 4 Sr, 1 La and 3 Ru, and corners with 6 Sr and 2 La. Through its 9 O, La3 shares faces with 5 Sr and 2 Ru, edges with 5 Sr and 1 Ru, and corners with 8 Sr. Through its 6 O, Ru1 shares faces with 6 Sr and 1 La, an edge with 1 La, and corners with 5 Sr and 1 La. Through its 6 O, Ru2 shares faces with 5 Sr and 1 La, edges with 1 Sr and 1 La, and corners with 5 Sr. Through its 6 O, Ru3 shares faces with 1 Sr and 1 La, edges with 3 Sr and 2 La, and corners with 2 Sr and 2 La.", "The formation energy is relative to fcc Sr (ferromagnetic in r²SCAN, unlike the real metal; the moments lower that metal by about 8 meV per Sr atom), double hcp La, hcp Ru and O₂ molecules.", "Without a U, the gap in r²SCAN of a compound with moments on an open d shell can be several times too narrow."]}, "run_times": {"relaxation_and_ground_state": ["The learned potential PET-MAD, first guess at the structure, which DFT may not use (35 atoms): 19 s on 4 vCPUs (Intel Xeon).", "r²SCAN single point, 48 runs: from 19 s (35 atoms, 40 k-points, light settings) to 9.4 min (70 atoms, 120 k-points, spin-polarised) on 16 vCPUs, summing to 88 min.", "r²SCAN relaxation, 4 runs (spin-polarised): from 94 s (35 atoms, 30 k-points, 8 steps) to 4.8 min (35 atoms, 84 k-points, 11 steps) on 16 vCPUs (AMD EPYC), summing to 13 min.", "r²SCAN single point with band energies, 2 runs (70 atoms, 120 k-points, spin-polarised): 9.3 min (bands at 110 k-points) and 9.6 min (bands at 67 k-points) on 16 vCPUs (AMD EPYC).", "Together these used 32 vCPU-hours."]}}